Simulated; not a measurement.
{"formula": "CaPaBr6", "space_group": "C2/m", "property": "relaxed structure and formation energy", "method": {"name": "r²SCAN+rVV10", "program": "dft", "known_error": "On compounds of Pa to Cm in our tests, with or without rVV10, it missed over 50 measured formation enthalpies by 0.07 to 0.08 eV per atom and 147 volumes by 2.2% on average. Its competing phases and elements may have used any of our builds. Put on one zero, their energies agreed within 0.13 meV per atom in nine of ten, but about one magnetic run in fifty ended in another state."}, "notes": ["The values with spin–orbit coupling rest on a further run, with no atom moved and the spins started along c. All the others leave it out. With Pa to Cm we haven't tested the coupling's effect on the formation energy against measurement, and it can differ much between functionals and between programs.", "The hull is built from a list of measured and predicted phases of these elements, in the same method. Most of those were relaxed by a learned potential and then loosely by DFT, which in a few left the potential's cell as it was.", "In our tests the cohesive energies of Th to Cm missed by up to 1 eV per atom.", "A label such as Br1 counts that element's sites, in the structure's order.", "Our list of phases has no other structure of this formula, so none was compared.", "Few compounds of Pa have been made, so a missing competing phase is likelier than usual.", "A partly filled 5f shell has several states in r²SCAN, and a calculation can end in one that is up to 0.1 eV per atom above the lowest, with another gap and another ranking of the magnetic orders.", "The moments on protactinium are the spins alone, without the orbital moment, which opposes the spin and is usually as large or larger. The real moments on protactinium, and their order, may be quite different, or they may vanish.", "Protactinium has no stable isotope, so this crystal is radioactive.", "With spin–orbit coupling a gap in r²SCAN+rVV10 is usually too narrow, so it needn't be nearer the real one than the gap without.", "r²SCAN+rVV10 can choose the wrong magnetic order, or give one to a crystal that really has none."], "caution": "Some of these results are doubtful; see the notes after them.", "structure": {"cell": {"a": 7.051, "b": 11.718, "c": 7.032, "beta": 107.21}, "sites": [["Ca", "2a", 0, 0, 0], ["Pa", "2d", 0, 0.5, 0.5], ["Br", "4i", 0.2494, 0, 0.7407], ["Br", "8j", 0.2407, 0.3348, 0.7476]], "relaxed_in": "r²SCAN+rVV10", "before_relaxation": {"source": "a calculated one from the Open Quantum Materials Database", "space_group": "C2/m", "cell": {"a": 7.135, "b": 13.288, "c": 7.119, "beta": 107.09}, "sites": [["Ca", "2a", 0, 0, 0], ["Pa", "2d", 0, 0.5, 0.5], ["Br", "4i", 0.2548, 0, 0.7414], ["Br", "8j", 0.2414, 0.3545, 0.7446]]}}, "values": {"formation_energy_eV_per_atom": -1.895, "energy_above_hull_meV_per_atom": 21, "cohesive_energy_eV_per_atom": 4.14, "band_gap_eV": 1.14, "gap_is_direct": false, "least_direct_gap_eV": 1.15, "density_g_per_cm3": 4.49, "volume_Å3_per_atom": 34.69, "magnetic_order": "ferromagnetic", "kind_of_order_is_decided_in_this_method": false, "net_moment_μB_per_formula_unit": 1.0, "formation_energy_with_spin_orbit_eV_per_atom": -1.891, "band_gap_with_spin_orbit_eV": 0.96, "dimensions_of_bonding": 2, "is_polar": false, "nearest_neighbours_Å": {"Pa–Br": 2.79, "Ca–Br": 2.88}, "neighbours": {"Ca": "6 Br at 2.88 Å [CaBr₆ octahedron, angles 84 to 96°]", "Pa": "6 Br (2 at 2.79 and 4 at 2.81 Å) [PaBr₆ octahedron, angles 87 to 93°]", "Br1": "1 Pa at 2.79 Å and 1 Ca at 2.88 Å", "Br2": "1 Pa at 2.81 Å and 1 Ca at 2.88 Å"}, "lowest_mixture_of_other_formulas": [{"formula": "PaBr4", "space_group": "I4_1/a", "share_of_atoms": 0.625, "formation_energy_eV_per_atom": -1.688, "structure_is_by_analogy": true}, {"formula": "CaBr2", "space_group": "R-3m", "share_of_atoms": 0.375, "formation_energy_eV_per_atom": -2.298, "structure_is_from": "Alexandria"}], "energy_above_that_mixture_meV_per_atom": 21}, "notes_on_the_results": {"notes": ["DFT reaches this structure both by itself and after a learned potential has taken the relaxation's first steps. No distortion of lower symmetry was looked for, except any that an order of spins or orbitals brings, so the crystal may be unstable against one.", "Another state ties with parallel spins, which are shown by convention.", "The lowest orders that were compared lie within 1 meV per magnetic atom of each other, so in this method the crystal would order only below about 10 K, if at all, unless other pairs of spins couple more strongly.", "Through its 6 Br, Ca shares edges with 2 Pa, and corners with 2 Pa. Through its 6 Br, Pa shares edges with 2 Ca, and corners with 2 Ca.", "The strongest bonds, judged by their lengths, form layers, and the shortest contact between those is Br–Br at 3.92 Å.", "The formation energy is relative to fcc Ca, tetragonal Pa and solid Br₂.", "The PaBr₄ in the mixture lies 4 meV per atom below a measured form, which is in space group I4_1/amd (COD 1527192).", "The CaBr₂ in the mixture lies 7 meV per atom below a measured form, which is in space group Pnnm (COD 4031227).", "The magnetic order is undecided, since the lowest states are too close to rank with confidence.", "The gap depends on the order: in r²SCAN+rVV10 and on the same k-points, another state, with opposed spins and no net moment, has a gap that is 0.07 eV wider.", "The band gap is indirect, from Γ to the zone-boundary point k = (0, 1, 0.5). Both edges of the gap belong to the majority spin. The least direct gap within one spin lies at the zone-boundary point k = (0, 1, 0.5). r²SCAN puts the filled 5f levels of protactinium too high and the empty ones too low, so the real gap may be much wider than r²SCAN's, as it was by 1.5 to 2 eV in our tests of three dioxides. Here k is in the reciprocal axes of the conventional cell."]}, "run_times": {"relaxation_and_ground_state": ["The learned potential PET-MAD, first guess at the structure, which DFT may not use (8 atoms): 12 s on 4 vCPUs (AMD EPYC).", "r²SCAN+rVV10 single point, 12 runs: from 5 s (8 atoms, 3×3×3 k-mesh, light settings) to 37 s (8 atoms, 4×4×4 k-mesh, spin-polarised, light settings) on 4 vCPUs, summing to 3.0 min.", "r²SCAN+rVV10 single point, 5 runs (16 atoms, spin-polarised, light settings): from 5 s (18 k-points) to 14 s (32 k-points) on 16 vCPUs, summing to 44 s.", "r²SCAN+rVV10 relaxation, 6 runs (spin-polarised): from 6 s (8 atoms, 3×3×3 k-mesh, 2 steps) to 17 s (16 atoms, 96 k-points, 2 steps) on 16 vCPUs, summing to 75 s.", "r²SCAN+rVV10 single point with band energies, 2 runs (8 atoms, 192 k-points, spin-polarised): 15 s (bands at 79 k-points) and 31 s (bands at 41 k-points) on 16 vCPUs.", "r²SCAN+rVV10 single point with band energies (8 atoms, 3×3×3 k-mesh, bands at 15 k-points, spin-polarised): 11 s on 4 vCPUs (AMD EPYC).", "r²SCAN+rVV10+SOC single point with band energies, 2 runs (8 atoms, 3×3×3 k-mesh): 10 s (with a search for the band edges over many further k-points) and 14 s (bands at 15 k-points) on 16 vCPUs.", "Together these used 64 vCPU-minutes."]}}